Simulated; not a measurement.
{"formula": "KCuF6", "space_group": "R-3m", "property": "relaxed structure and formation energy", "method": {"name": "r²SCAN", "program": "dft", "known_error": "On oxides and halides in our tests, it missed measured formation enthalpies by 0.07 eV per atom and volumes by 1% on average."}, "notes": ["The hull is built from a list of measured and predicted phases of these elements, in the same method. Most of those were relaxed by a learned potential and then loosely by DFT, which in a few left the potential's cell as it was.", "In our tests the cohesive energies of 22 transition metals missed by 0.4 eV per atom on average, and a compound carries its elements' errors in proportion.", "The formation energy is relative to bcc K, fcc Cu and F₂ molecules.", "In our tests on oxides and fluorides of Cu or Ag that is beyond divalent, the gap in r²SCAN was typically 45 to 65% narrower than HSE06's, which may itself be too wide."], "values": {"formation_energy_eV_per_atom": -1.623, "energy_above_hull_meV_per_atom": 45, "cohesive_energy_eV_per_atom": 2.88, "band_gap_eV": 1.06, "gap_is_direct": false, "least_direct_gap_eV": 1.09, "density_g_per_cm3": 3.19, "volume_Å3_per_atom": 14.11, "magnetic_order": "none", "dimensions_of_bonding": 3, "is_polar": false, "nearest_neighbours_Å": {"Cu–F": 1.76, "K–F": 2.95}, "neighbours": {"K": "12 F at 2.95 Å", "Cu": "6 F at 1.76 Å [CuF₆ octahedron]", "F": "1 Cu at 1.76 Å and 2 K at 2.95 Å"}, "shortest_distances_of_other_pairs_Å": {"K–Cu": 3.84}, "lowest_mixture_of_other_formulas": [{"formula": "K2CuF6", "space_group": "I4/mmm", "share_of_atoms": 0.562, "formation_energy_eV_per_atom": -2.211, "structure_is_by_analogy": true}, {"formula": "CuF3", "space_group": "R-3c", "share_of_atoms": 0.25, "formation_energy_eV_per_atom": -1.662, "structure_is_from": "our own calculations"}, {"formula": "F2", "space_group": "C2/c", "share_of_atoms": 0.188, "formation_energy_eV_per_atom": -0.048, "structure_is_from": "the Materials Project"}], "energy_above_that_mixture_meV_per_atom": 45}, "structure": {"cell": {"a": 5.263, "c": 14.118}, "sites": [["K", "3a", 0, 0, 0], ["Cu", "3b", 0, 0, 0.5], ["F", "18h", 0.1571, 0.8429, 0.4277]], "relaxed_in": "r²SCAN", "before_relaxation": {"source": "a guess, made by putting other elements into a known structure and scaling its cell", "space_group": "R-3", "cell": {"a": 5.594, "c": 15.361}, "sites": [["K", "3a", 0, 0, 0], ["Cu", "3b", 0, 0, 0.5], ["F", "18f", 0.0096, 0.3584, 0.2489]]}}, "notes_on_the_results": {"notes": ["DFT reaches this structure both by itself and after a learned potential has taken the relaxation's first steps. No distortion of lower symmetry was looked for, except any that an order of spins or orbitals brings, so the crystal may be unstable against one.", "The crystal's relaxation began in space group R-3 with 8 atoms in the primitive cell, and ended within 0.03 Å of the higher symmetry of space group R-3m.", "Another structure of this formula, one from Alexandria in space group C2/m, is level with the crystal, and has nearly the same volume.", "No moments survive from a start with parallel spins.", "The band gap is indirect, from the zone-boundary point k = (0, 0, 1.5) to the zone-boundary point k = (0, 0.5, 1). The least direct gap lies at the zone-boundary point k = (0, 0.5, 1). Here k is in the reciprocal axes of the conventional cell."]}, "run_times": {"relaxation_and_ground_state": ["The learned potential PET-MAD, first guess at the structure, which DFT may not use (8 atoms): 13 s on 4 vCPUs (AMD EPYC).", "r²SCAN single point, 3 runs (8 atoms): from 5 s (7×7×7 k-mesh) to 60 s (4×4×4 k-mesh, spin-polarised) on 4 vCPUs (Intel Xeon), summing to 77 s.", "r²SCAN relaxation, 2 runs (8 atoms): 5 s (4×4×4 k-mesh, 2 steps) and 33 s (98 k-points, 10 steps) on 4 vCPUs.", "r²SCAN relaxation, 2 runs (8 atoms, 100 k-points, spin-polarised): 1.7 min (13 steps) and 2.9 min (14 steps) on 16 vCPUs.", "r²SCAN single point with band energies, 2 runs (8 atoms, 108 k-points): 3 s (bands at 19 k-points) and 6 s (bands at 67 k-points) on 4 vCPUs (Intel Xeon).", "Together these used 82 vCPU-minutes."]}}